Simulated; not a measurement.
{"formula": "As", "space_group": "R-3m", "property": "relaxed structure and ground state", "method": {"name": "PBE0", "program": "dft", "in_general": "The crystal is relaxed with density functional theory in a plane-wave PAW code, using PBE0, a hybrid functional with a quarter of exact exchange, with spin. DFT starts from a learned potential's guess (PET-MAD or PET-OMat) where that lies near the starting structure, and from the starting structure too where the guess goes far. A few collinear magnetic orders are tried wherever a moment survives, and the relaxation keeps the starting symmetry unless such an order lowers it. All this is at 0 K, for perfectly ordered crystals, without zero-point energy, spin–orbit coupling, a Hubbard U or long-range dispersion forces. Here r²SCAN relaxes each crystal first and searches its magnetic orders. PBE0 then relaxes it again on a coarser k-mesh, and its energy is corrected to the usual mesh by the change that r²SCAN shows between the two. In HSE06, where we tested it, that leaves an error of about 2 meV per atom in an insulator, and up to 20 in a metal. Where both functionals give a crystal no moments and a gap of over 0.15 eV, and r²SCAN shows that the coarser mesh displaces its structure, that is corrected in the same way."}, "notes": ["Formation energy: 0.000 eV per atom, from grey As (space group R-3m)."], "caution": "Some of these results are doubtful; see the notes after them.", "structure": {"cell": {"a": 3.574, "c": 16.694}, "sites": [["As", "6c", 0, 0, 0.2074]], "relaxed_in": "PBE0", "starting_structure": "a measured one from the Crystallography Open Database", "before_relaxation": {"space_group": "R-3m", "cell": {"a": 3.76, "c": 10.547}, "sites": [["As", "6c", 0, 0, 0.2271]]}}, "values": {"volume_Å3_per_atom": 30.78, "density_g_per_cm3": 4.04, "formation_energy_eV_per_atom": 0.0, "band_gap_eV": 2.26, "least_direct_gap_eV": 2.9, "magnetic_order": "none"}, "measured": ["The calculation began from the structure of COD 9009652 (Schiferl and Barrett, Journal of Applied Crystallography, 1969, doi:10.1107/S0021889869006443)."], "notes_on_the_results": {"notes": ["Relaxed As: space group R-3m, 2 atoms in the primitive cell, 30.78 Å³ per atom, 4.04 g/cm³", "Neighbours: As has 3 As at 2.47 Å.", "The strongest bonds, judged by their lengths, form layers, and the shortest contact between those is As–As at 4.68 Å.", "DFT ends in this structure both from the starting structure and from a learned potential's guess.", "Magnetism: no moments.", "r²SCAN had relaxed the crystal to 28.44 Å³ per atom. On PBE0's coarser k-mesh, r²SCAN has false forces of up to 0.03 eV/Å and a false stress of up to 0.23 GPa, which couldn't be corrected for. So the structure is less sure than usual.", "Band gap (PBE0): 2.26 eV, indirect, from a point near k = (0.06, 0.06, 1.5) to a point near k = (0.33, 0, 0.33). The least direct gap is 2.90 eV, at the zone-boundary point k = (0, 0, 1.5). On this structure r²SCAN's gap is 1.26 eV, and its least direct gap is 1.89 eV. Here k is in the reciprocal axes of the conventional cell."], "on_the_method": {"caveats": ["Its layers, chains or molecules are all but unbound in this functional, so its volume probably depends on where the relaxation stopped."]}}, "run_times": {"this_calculation": ["r²SCAN single point, 6 runs (2 atoms): from 1 s (108 k-points) to 4 s (784 k-points) on 4 vCPUs, summing to 16 s.", "r²SCAN relaxation, 8 runs (2 atoms): from 3 s (196 k-points, 2 steps) to 40 s (2,048 k-points, 13 steps) on 4 vCPUs, summing to 2.3 min.", "PBE0 relaxation, 2 runs (2 atoms): 52 s (108 k-points, 8 steps) and 75 s (196 k-points, 12 steps) on 16 vCPUs (AMD EPYC).", "PBE0 single point (2 atoms, 108 k-points): 7 s on 16 vCPUs (AMD EPYC).", "r²SCAN single point with band energies, 2 runs (2 atoms, 196 k-points): 2 s (bands at 22 k-points) and 3 s (bands at 100 k-points) on 4 vCPUs (Intel Xeon).", "PBE0 single point with band energies (2 atoms, 256 k-points, bands at 3 k-points): 18 s on 16 vCPUs (Intel Xeon).", "Together these used 51 vCPU-minutes."]}}